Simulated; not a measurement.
{"formula": "Co6Si2B", "space_group": "P-62m", "property": "plasma frequency and Fermi velocity", "method": {"name": "r²SCAN", "program": "The DFT code and BoltzTraP2 26.3.1", "known_error": "In our tests on 28 metals, its plasma frequencies missed the measured ones by 13% in the median and were mostly too high, most of all in the magnets Fe and FeSn, at 1.7 and 2.6 times the measured."}, "notes": ["BoltzTraP2 interpolated the bands from 504 irreducible k-points. The sums over the Fermi surface are at 300 K, without spin–orbit coupling. The plasma frequency is Drude's, unscreened. All electrons are taken to have one mean free path λ, which isn't calculated. Correlations that make electrons heavier are left out.", "These are the figures of the magnetic order that is given, and can change much with that order.", "The remaining notes are on the crystal's structure and ground state.", "r²SCAN puts the magnetic metals Cr, Fe and Co too low in energy beside many of their compounds, so one that has been made can seem unstable, most of all where that element is among its competing phases.", "r²SCAN can give a metal moments that are too large, or that the real one lacks, and can choose the wrong order."], "caution": "Some of these results are doubtful; see the notes after them.", "values": {"plasma_frequency_eV": 2.17, "rms_fermi_velocity_1e5_m_per_s": 1.91, "resistivity_times_mean_free_path_1e-16_ohm_m2": 21.6, "lowest_plasma_frequency_eV": 0.81, "highest_plasma_frequency_eV": 3.58, "resistivity_times_mean_free_path_along_best_axis_1e-16_ohm_m2": 8.31, "resistivity_times_mean_free_path_along_worst_axis_1e-16_ohm_m2": 109}, "structure": {"cell": {"a": 6.212, "c": 2.705}, "sites": [["Co", "3f", 0.244, 0, 0], ["Co", "3g", 0.6073, 0, 0.5], ["Si", "2c", "1/3", "2/3", 0], ["B", "1b", 0, 0, 0.5]], "relaxed_in": "r²SCAN", "starting_structure": "a calculated one from the Alexandria database"}, "ground_state": {"method": "r²SCAN", "program": "dft", "energy_above_hull_meV_per_atom": 44, "magnetic_order": "antiferromagnetic"}, "notes_on_the_results": {"notes": ["The plasma frequency is 0.81 eV in the ab plane and 3.58 along c, with a root mean square of 2.17.", "The resistivity times λ is 109 × 10⁻¹⁶ Ω m² in the ab plane and 8.31 along c, with a harmonic mean of 21.6.", "Its free electrons move almost only along one direction. Such a metal often opens a gap by a Peierls distortion, which needs a larger cell or less symmetry than the relaxation allows.", "The remaining notes are on the crystal's structure and ground state.", "In its magnetic order, a distortion strains the crystal by up to 1.3% and shifts atoms by up to 0.09 Å, which is averaged out in the structure that is given."]}, "run_times": {"this_property": ["r²SCAN single point with band energies, 6 runs (18 atoms, 576 k-points, spin-polarised): from 59 s (bands at 92 k-points) to 1.8 min (bands at 320 k-points) on 16 vCPUs (AMD EPYC), summing to 7.7 min.", "BoltzTraP2, band interpolation and Boltzmann transport, 3 runs (18 atoms, 26 bands): from 6 s (92 irreducible k-points) to 8 s (504 irreducible k-points) on 4 vCPUs (AMD EPYC), summing to 21 s.", "Together these used 2.1 vCPU-hours."]}}